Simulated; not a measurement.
{"formula": "Sc3PdGa5", "space_group": "P-62m", "property": "relaxed structure and formation energy", "method": {"name": "r²SCAN", "program": "dft", "known_error": "On alloys and other crystals with few anions or none in our tests, it missed measured formation enthalpies by 0.05 eV per atom and volumes by 1.5% on average. Its competing phases and elements may have used any of our builds. Put on one zero, their energies agreed within 0.13 meV per atom in nine of ten, but about one magnetic run in fifty ended in another state."}, "notes": ["A learned potential took the relaxation's first steps, and DFT finished it. No distortion of lower symmetry was looked for, except any that an order of spins or orbitals brings, so the crystal may be unstable against one.", "The hull is built from a list of measured and predicted phases of these elements, in the same method. Most of those were relaxed by a learned potential and then loosely by DFT, which in a few left the potential's cell as it was.", "In our tests the cohesive energies of 22 transition metals missed by 0.4 eV per atom on average, and a compound carries its elements' errors in proportion.", "The states at the Fermi level are averaged over about 0.1 eV.", "A label such as Ga1 counts that element's sites, in the structure's order.", "The formation energy is relative to hcp Sc (ferromagnetic in r²SCAN, unlike the real metal; the moments lower that metal by about 40 meV per Sc atom), fcc Pd (ferromagnetic in r²SCAN, unlike the real metal; the moments lower that metal by about 10 meV per Pd atom) and α-Ga.", "Our list of phases has no other structure of this formula, so none was compared."], "values": {"formation_energy_eV_per_atom": -0.79, "energy_above_hull_meV_per_atom": 0, "cohesive_energy_eV_per_atom": 4.17, "band_gap_eV": 0.0, "states_at_fermi_level_per_eV_per_atom": 0.26, "unenhanced_sommerfeld_coefficient_mJ_per_K2_per_mol_of_atoms": 0.62, "density_g_per_cm3": 6.27, "volume_Å3_per_atom": 17.36, "magnetic_order": "none", "dimensions_of_bonding": 3, "is_polar": false, "nearest_neighbours_Å": {"Ga–Ga": 2.55, "Pd–Ga": 2.62, "Sc–Pd": 2.81}, "neighbours": {"Sc": "1 Pd at 2.81 Å, 10 Ga (4 at 2.85, 2 at 3.00 and 4 at 3.19 Å) and 4 Sc at 3.42 Å", "Pd": "6 Ga at 2.62 Å and 3 Sc at 2.81 Å", "Ga1": "3 Ga at 2.55 Å and 6 Sc at 2.85 Å", "Ga2": "4 Ga (2 at 2.55 and 2 at 2.82 Å), 2 Pd at 2.62 Å and 6 Sc (2 at 3.00 and 4 at 3.19 Å)"}, "lowest_mixture_of_other_formulas": [{"formula": "Sc3Ga5", "space_group": "Pnma", "share_of_atoms": 0.444, "formation_energy_eV_per_atom": -0.655, "structure_is_from": "the Materials Project"}, {"formula": "Sc2PdGa3", "space_group": "Fmmm", "share_of_atoms": 0.333, "formation_energy_eV_per_atom": -0.768, "structure_is_from": "Alexandria"}, {"formula": "ScPdGa2", "space_group": "Cmcm", "share_of_atoms": 0.222, "formation_energy_eV_per_atom": -0.793, "structure_is_by_analogy": true}], "energy_above_that_mixture_meV_per_atom": -67}, "structure": {"cell": {"a": 6.622, "c": 4.113}, "sites": [["Sc", "3f", 0.4237, 0, 0], ["Pd", "1a", 0, 0, 0], ["Ga", "2d", "1/3", "2/3", 0.5], ["Ga", "3g", 0.7544, 0, 0.5]], "relaxed_in": "r²SCAN", "before_relaxation": {"source": "a guess, made by putting other elements into another crystal's structure, and relaxing or resizing it with learned potentials", "space_group": "P-62m", "cell": {"a": 6.63, "c": 4.1}, "sites": [["Sc", "3f", 0.4213, 0, 0], ["Pd", "1a", 0, 0, 0], ["Ga", "2d", "1/3", "2/3", 0.5], ["Ga", "3g", 0.7562, 0, 0.5]]}}, "notes_on_the_results": {"notes": ["The relaxed crystal is itself among the listed phases, one built by analogy with a form of Lu₃NiGa₅.", "No lower state came from starting with parallel spins.", "Its electrons could fill whole bands, but these overlap the next by at least 0.81 eV."]}, "run_times": {"relaxation_and_ground_state": ["The learned potential PET-MAD, first guess at the structure, which DFT may not use (9 atoms): 10 s on 4 vCPUs (Intel Xeon).", "r²SCAN single point, 5 runs (9 atoms): from 10 s (243 k-points, light settings) to 21 s (768 k-points) on 4 vCPUs (AMD EPYC), summing to 82 s.", "r²SCAN relaxation (9 atoms, 324 k-points, 4 steps): 19 s on 4 vCPUs (AMD EPYC).", "r²SCAN single point with band energies (9 atoms, 360 k-points, bands at 134 k-points): 31 s on 4 vCPUs (AMD EPYC).", "Together these used 9.5 vCPU-minutes."]}}